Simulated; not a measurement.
{"formula": "NiIrGaAl", "space_group": "P4mm", "property": "Bader charges", "method": {"name": "r²SCAN, with Bader's analysis of the density", "program": "our DFT code", "known_error": "In our tests on over 100 crystals, our DFT code's and VASP's mean charges of an element differed by 0.01 e in the median, and by about 0.3 e at most, in perchlorates, where our DFT code's match a calculation with all the electrons."}, "notes": ["A Bader charge is not an oxidation state: in a salt it's usually smaller, and in an alloy it also counts how the atoms share the space.", "Our own script averages the atoms' charges, and gives any maximum of the density on a bond between two like atoms of a non-metal or metalloid to those atoms.", "Electrons between the atoms, as in an electride, count as an atom's unless the density has a maximum there.", "The values leave out spin–orbit coupling."], "values": {"mean_charges_e": {"Ni": -0.91, "Ir": -1.75, "Ga": 0.54, "Al": 2.12}, "mean_basin_volumes_Å3": {"Ni": 14.3, "Ir": 20.8, "Ga": 11.1, "Al": 4.9}}, "structure": {"cell": {"a": 2.942, "c": 5.898}, "sites": [["Ni", "1a", 0, 0, 0], ["Ir", "1a", 0, 0, 0.4962], ["Ga", "1b", 0.5, 0.5, 0.7695], ["Al", "1b", 0.5, 0.5, 0.2389]], "relaxed_in": "r²SCAN", "starting_structure": "a calculated one from the Alexandria database"}, "ground_state": {"method": "r²SCAN", "program": "our DFT code", "energy_above_hull_meV_per_atom": 101, "magnetic_order": "none"}, "run_times": {"this_property": ["Our DFT code, r²SCAN single point with Bader charges (4 atoms, 4,046 k-points): 16 s on 4 vCPUs (AMD EPYC)."]}}